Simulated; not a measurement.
{"formula": "AlSiCN", "space_group": "P3m1", "property": "quasiparticle band gap", "method": {"name": "G₀W₀ from r²SCAN, without phonons or spin–orbit coupling", "program": "dft", "known_error": "In our tests on 44 semiconductors without heavy atoms, none an oxide, G₀W₀ from r²SCAN missed the measured band gap by 0.15 eV on average, and was more often too wide."}, "notes": ["Excitons absorb light below this gap: by some tens of meV in a covalent semiconductor, by up to several tenths of an eV in an oxide, and by 1 to 4 eV where molecular ions or separate groups, such as NO₂⁻ or VO₄³⁻, hold them.", "The DFT code gives the quasiparticle levels, and our own scripts extrapolate them in plane waves and k-points and interpolate them onto a denser mesh of k-points."], "caution": "Some of these results are doubtful; see the notes after them.", "values": {"band_gap_eV": 4.92, "gap_type": "indirect", "valence_top_at": "Γ", "conduction_bottom_at": "K", "least_direct_gap_eV": 5.83, "least_direct_gap_at": "Γ", "numerical_error_eV": 0.06, "quasiparticle_weight_at_valence_top": 0.8, "quasiparticle_weight_at_conduction_bottom": 0.84, "gap_between_the_same_states_in_r²SCAN_eV": 3.88, "gap_between_the_same_states_with_bare_exchange_eV": 10.8}, "structure": {"cell": {"a": 3.091, "c": 5.022}, "sites": [["Al", "1a", 0, 0, 0], ["Si", "1b", "1/3", "2/3", 0.4894], ["C", "1a", 0, 0, 0.6011], ["N", "1b", "1/3", "2/3", 0.1293]], "relaxed_in": "r²SCAN", "starting_structure": "a calculated one from the Materials Project"}, "ground_state": {"method": "r²SCAN", "program": "dft", "energy_above_hull_meV_per_atom": 38, "band_gap_eV": 3.88, "magnetic_order": "none"}, "notes_on_the_results": {"notes": ["Those differ slightly, which adds to the error of any difference between the runs, and can by itself fail a check.", "On 144 k-points, with the screening and the empty bands cut off at 100 eV, G₀W₀'s gap is an unconverged 4.48 eV. Extrapolating the mesh, from 72 and 144 points, changes that by +0.01 eV. Extrapolating the basis, by runs with harder PAW files and cutoffs of up to 400 eV on a coarser mesh, and by a remainder that is fitted to higher cutoffs in small cells, changes it by +0.42 eV. The numerical error is about ±0.06 eV, mostly from the basis."]}, "run_times": {"this_property": ["G₀W₀@r²SCAN quasiparticle energies with their ground state, 3 runs (4 atoms, 102 bands, 100 eV screening cutoff): from 5 s (72 k-points) to 15 s (144 k-points) on 4 vCPUs (AMD EPYC), summing to 29 s.", "G₀W₀@r²SCAN quasiparticle energies with their ground state, 3 runs (4 atoms, 24 k-points): from 13 s (212 bands, 165 eV screening cutoff) to 4.8 min (767 bands, 400 eV screening cutoff) on 4 vCPUs (AMD EPYC), summing to 5.9 min.", "r²SCAN single point with band energies (4 atoms, 243 k-points, bands at 24 k-points): 5 s on 4 vCPUs (AMD EPYC).", "Together these used 26 vCPU-minutes."]}}